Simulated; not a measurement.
{"formula": "C11H24BrNO2", "space_group": "P-1", "property": "spin–orbit splittings at the band edges", "method": {"name": "r²SCAN with spin–orbit coupling", "program": "dft", "known_error": "In our tests on 11 semiconductors with no atom heavier than tellurium, r²SCAN's split-off energies were typically 5% under the measured ones (in Carrier and Wei, arXiv:cond-mat/0403409), while its gaps are usually too narrow, and its spin splittings have had only one test against measurement (Sakano et al., arXiv:1205.3005)."}, "notes": ["The bands, and so the gap, were made self-consistent with spin–orbit coupling, with no atom moved.", "The crystal has an inversion, which with time reversal keeps every level twofold, so no band's spins are split.", "Coordinates of k are in the reciprocal axes of the conventional cell.", "The remaining notes are on the crystal's structure and ground state.", "In a crystal of molecules, the gap in r²SCAN+rVV10 was typically 35 to 45% narrower than by G₀W₀ in our tests."], "values": {"r²SCAN_gap_without_the_coupling_eV": 4.83, "r²SCAN_gap_with_the_coupling_eV": 4.73, "valence_top_at": "near k = (0.21, 0.21, −0.08)", "conduction_bottom_at": "zone-boundary point k = (0, 0.5, 0.5)", "valence_spin_splitting_meV": 0, "valence_spin_splitting_coefficient_α_eV_Å": 0, "conduction_spin_splitting_meV": 0, "conduction_spin_splitting_coefficient_α_eV_Å": 0}, "structure": {"cell": {"a": 6.923, "b": 7.204, "c": 13.491, "alpha": 85.09, "beta": 86.07, "gamma": 79.95}, "sites": [["C", "2i", 0.0337, 0.2875, 0.3027], ["C", "2i", 0.0439, 0.2205, 0.4129], ["C", "2i", 0.0653, 0.2548, 0.0888], ["C", "2i", 0.0935, 0.8249, 0.7463], ["C", "2i", 0.2027, 0.916, 0.9026], ["C", "2i", 0.2049, 0.2359, 0.5741], ["C", "2i", 0.1947, 0.304, 0.4641], ["C", "2i", 0.263, 0.579, 0.8678], ["C", "2i", 0.3612, 0.3088, 0.6273], ["C", "2i", 0.3919, 0.9708, 0.8575], ["C", "2i", 0.4307, 0.7748, 0.4079], ["H", "2i", 0.0228, 0.5609, 0.7052], ["H", "2i", 0.0242, 0.9735, 0.745], ["H", "2i", 0.0369, 0.2809, 0.0099], ["H", "2i", 0.0601, 0.2764, 0.6119], ["H", "2i", 0.1009, 0.744, 0.5487], ["H", "2i", 0.0819, 0.0659, 0.4205], ["H", "2i", 0.0878, 0.0413, 0.8982], ["H", "2i", 0.1207, 0.3731, 0.1151], ["H", "2i", 0.1675, 0.1235, 0.1029], ["H", "2i", 0.1598, 0.4588, 0.4564], ["H", "2i", 0.1824, 0.266, 0.2683], ["H", "2i", 0.1927, 0.4708, 0.8408], ["H", "2i", 0.2399, 0.8148, 0.7098], ["H", "2i", 0.2224, 0.868, 0.9812], ["H", "2i", 0.2358, 0.0807, 0.5804], ["H", "2i", 0.2864, 0.5484, 0.9471], ["H", "2i", 0.3385, 0.2661, 0.425], ["H", "2i", 0.3418, 0.2746, 0.7076], ["H", "2i", 0.3398, 0.4637, 0.6165], ["H", "2i", 0.3216, 0.7263, 0.3663], ["H", "2i", 0.4012, 0.5896, 0.8262], ["H", "2i", 0.4027, 0.7364, 0.4871], ["H", "2i", 0.4087, 0.9291, 0.397], ["H", "2i", 0.5455, 0.166, 0.8719], ["O", "2i", 0.4199, 0.1238, 0.8993], ["O", "2i", 0.5015, 0.8905, 0.795], ["N", "2i", 0.1265, 0.7643, 0.8556], ["Br", "2i", 0.2032, 0.7035, 0.1605]], "relaxed_in": "r²SCAN+rVV10", "starting_structure": "a measured one from the Crystallography Open Database"}, "ground_state": {"method": "r²SCAN+rVV10", "program": "dft", "energy_above_hull_meV_per_atom": 102, "magnetic_order": "none"}, "notes_on_the_results": {"notes": ["Without the coupling, neither edge is a threefold level that lies clear of the other bands, so no split-off energy is given.", "The remaining notes are on the crystal's structure and ground state.", "Its volume ends 8% smaller than in the measured structure from which it began. The calculation leaves out thermal and zero-point expansion."]}, "run_times": {"this_property": ["r²SCAN single point, 2 runs (78 atoms): 8 s (16 k-points) and 20 s (64 k-points) on 16 vCPUs.", "r²SCAN single point with band energies, 2 runs (78 atoms, 16 k-points): 11 s (bands at 22 k-points) and 17 s (bands at 73 k-points) on 16 vCPUs (AMD EPYC).", "r²SCAN+SOC single point with band energies (78 atoms, 16 k-points, with a search for the band edges over many further k-points): 18 s on 16 vCPUs (AMD EPYC).", "Together these used 20 vCPU-minutes."]}}